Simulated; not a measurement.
{"formula": "La3Y2Ag3", "space_group": "Immm", "property": "Bader charges", "method": {"name": "r²SCAN, with Bader's analysis of the density", "program": "our DFT code", "known_error": "In our tests on over 100 crystals, our DFT code's and VASP's mean charges of an element differed by 0.01 e in the median, and by about 0.3 e at most, in perchlorates, where our DFT code's match a calculation with all the electrons."}, "notes": ["Sites are numbered by element in the order of the structure's list, and are given only where an element's atoms differ by 0.05 e or more.", "A Bader charge is not an oxidation state: in a salt it's usually smaller, and in an alloy it also counts how the atoms share the space.", "Our own script averages the atoms' charges, and gives any maximum of the density on a bond between two like atoms of a non-metal or metalloid to those atoms.", "Electrons between the atoms, as in an electride, count as an atom's unless the density has a maximum there."], "values": {"mean_charges_e": {"La": 1.16, "Y": 0.63, "Ag": -1.51}, "charges_of_unlike_sites_e": {"La1": 1.32, "La2": 1.08, "Ag1": -1.28, "Ag2": -1.63}, "mean_basin_volumes_Å3": {"La": 26.7, "Y": 26.2, "Ag": 32.5}, "electrons_outside_the_atoms_per_formula_unit": 0.2}, "structure": {"cell": {"a": 3.768, "b": 5.489, "c": 22.429}, "sites": [["La", "2a", 0, 0, 0], ["La", "4j", 0.5, 0, 0.3801], ["Y", "4i", 0, 0, 0.2305], ["Ag", "2c", 0.5, 0.5, 0], ["Ag", "4j", 0.5, 0, 0.1235]], "relaxed_in": "r²SCAN", "starting_structure": "a calculated one from the Alexandria database"}, "ground_state": {"method": "r²SCAN", "program": "our DFT code", "energy_above_hull_meV_per_atom": 46, "magnetic_order": "none"}, "notes_on_the_results": {"notes": ["The density has maxima away from the nuclei, whose 0.20 electrons per formula unit belong to no atom."]}, "run_times": {"this_property": ["Our DFT code, r²SCAN single point with Bader charges (8 atoms, 405 k-points): 34 s on 4 vCPUs (AMD EPYC)."]}}